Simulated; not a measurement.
{"material": "amorphous Hf₀.₅Si₀.₅O₁.₄₅N₀.₃₆ on Si", "family": "amorphous insulators on silicon, germanium and other cubic channels", "design": {"channel": "Si", "host": "Hf", "guest": "Si", "share": 0.5, "nitrogen": 0.2}, "what": "one periodic stack of amorphous Hf₀.₅Si₀.₅O₁.₄₅N₀.₃₆ and Si(001), with two interfaces", "formula": "Hf21N18O73Si109", "method": "A stack is periodic, with two abrupt interfaces on Si(001), and has no native oxide, interlayer, hydrogen or fixed charge. The insulator has just enough extra anions to take the electrons of the faces' cut bonds. The insulator was melted and quenched between the faces by the learned potential PET-MAD, with every mass set to 25 u, under restraints that keep the channel whole, its back bonds free of anions, the anions apart and the film unpolarised. Then r²SCAN relaxed it for up to about eight steps at one k-point, with the channel's inner planes held, and lined up the two sides by the potentials at their atoms. The insulator's edges are medians over 6 cells of the glass alone, which PET-MAD quenched and r²SCAN relaxed. They are from PBE0 with 1/ε∞ of exact exchange, in one snapshot of PET-MAD's zero-point and 300 K vibrations. The channel's edges are HSE06's at r²SCAN's lattice, with the valence edge raised as spin–orbit coupling raises r²SCAN's. The code is our DFT code, but for the channel's lattice and spin–orbit shift and the glass's ε∞, which are VASP's.", "check_against_measurements": {"summary": "This method failed its check, against internal photoemission from one group on 12 channels and photoemission from seven groups on silicon. Between channels, a change in the insulator's conduction edge over the channel's valence edge was 0.68 eV off (root mean square), where 0.5 was allowed and predicting no change gives 0.70. A change of insulator was 0.69 eV off for electrons, against 0.64, and 0.87 for holes, against 0.92. Without silica, both were about twice as far off as predicting no change. Against internal photoemission, the conduction edges of insulators other than silica lay 0.5 eV too low on silicon, on average, and 0.5 eV too high on germanium. Barriers for holes were 0.7 eV too high on average, and Al₂O₃'s and HfO₂'s on silicon 0.9 to 2.3 eV too high. Nine of the alloy channels weren't compared, SiGe among them. The channel's gap, which the barrier for electrons subtracts, is unchecked, as are the density, the permittivity and the bonds.", "properties": {}}, "caveats": ["The potential feels no long-range field, and it sets where the ions near the interface end up, and so the interface's dipole. Melting eight pairs again in r²SCAN moved their mean barriers by up to 0.7 eV, and the standard errors leave that out.", "A stack has a gap if r²SCAN gives it over 0.3 eV at its one k-point. The others are averaged in, and the mean is unsound if they are the majority.", "By our own rule, a cell is partly crystallised if its cations' strongest Bragg peak is over half a perfect crystal's. Glassy ones have 0.15 to 0.4 of it, and some lie between.", "The hybrid's gaps of these glasses can miss those of real films by about 2 eV either way. Silica's is 9.9 eV against a measured 8.9 (Afanas'ev and Stesmans, 2000)."], "against_photoemission": "This very pair wasn't compared. In the check's Si₀.₅₇Hf₀.₄₃O₁.₂₆N₀.₄₉ on Si, the insulator's conduction edge over the channel's valence edge is 0.38 eV above one group's measured value, and the barrier for holes is 0.60 eV above one group's measured value. Nitrogen moves the valence edge, and this design may miss by another amount.", "this_stack": {"electron_barrier_ev": 1.492, "hole_barrier_ev": 3.194, "r2scan_gap_at_one_k_point_ev": 0.106}, "mean_of_all_stacks": {"electron_barrier_ev": 1.778, "hole_barrier_ev": 2.904, "percent_with_a_gap": 80.0}, "partly_crystallised": false, "strongest_bragg_peak_of_the_cations": 0.194, "mean_atom_of_the_channel_faces": {"bonds_to_insulator_anions": 2.062, "bonds_to_insulator_cations": 0.0, "bonds_along_the_face": 0.0, "share_with_under_four_bonds": 0.062}, "largest_force_left_ev_angstrom": 0.547, "quench_ps": 13.8, "structure_from_learned_potential": {"lattice_angstrom": [[10.88, 0.0, 0.0], [0.0, 10.88, 0.0], [0.0, 0.0, 31.249]], "sites_fractional": [["Si", 0.0312, 0.0179, 0.4375], ["Si", 0.216, 0.2413, 0.4334], ["Si", 0.9563, 0.4663, 0.4323], ["Si", 0.2699, 0.7295, 0.4425], ["Si", 0.4721, 0.9489, 0.4464], ["Si", 0.7445, 0.2673, 0.4335], ["Si", 0.5204, 0.5131, 0.4267], ["Si", 0.7337, 0.7077, 0.4393], ["Si", 0.1092, 0.3721, 0.3887], ["Si", 0.3743, 0.116, 0.4003], ["Si", 0.1352, 0.8689, 0.3929], ["Si", 0.3752, 0.6243, 0.3869], ["Si", 0.6246, 0.3725, 0.3848], ["Si", 0.8681, 0.1168, 0.3971], ["Si", 0.6239, 0.8642, 0.3983], ["Si", 0.8694, 0.6202, 0.3897], ["Si", 0.9886, 0.24, 0.348], ["Si", 0.2522, 0.0007, 0.3498], ["Si", 0.001, 0.7512, 0.3497], ["Si", 0.2444, 0.4963, 0.3478], ["Si", 0.4922, 0.2399, 0.3498], ["Si", 0.7452, 0.9935, 0.3518], ["Si", 0.5029, 0.7526, 0.3481], ["Si", 0.7498, 0.5001, 0.3449], ["Si", 0.125, 0.125, 0.3046], ["Si", 0.375, 0.375, 0.3046], ["Si", 0.125, 0.625, 0.3046], ["Si", 0.375, 0.875, 0.3046], ["Si", 0.625, 0.125, 0.3046], ["Si", 0.875, 0.375, 0.3046], ["Si", 0.625, 0.625, 0.3046], ["Si", 0.875, 0.875, 0.3046], ["Si", 0.0, 0.0, 0.2611], ["Si", 0.25, 0.25, 0.2611], ["Si", 0.0, 0.5, 0.2611], ["Si", 0.25, 0.75, 0.2611], ["Si", 0.5, 0.0, 0.2611], ["Si", 0.75, 0.25, 0.2611], ["Si", 0.5, 0.5, 0.2611], ["Si", 0.75, 0.75, 0.2611], ["Si", 0.125, 0.375, 0.2176], ["Si", 0.375, 0.125, 0.2176], ["Si", 0.125, 0.875, 0.2176], ["Si", 0.375, 0.625, 0.2176], ["Si", 0.625, 0.375, 0.2176], ["Si", 0.875, 0.125, 0.2176], ["Si", 0.625, 0.875, 0.2176], ["Si", 0.875, 0.625, 0.2176], ["Si", 0.0, 0.25, 0.1741], ["Si", 0.25, 0.0, 0.1741], ["Si", 0.0, 0.75, 0.1741], ["Si", 0.25, 0.5, 0.1741], ["Si", 0.5, 0.25, 0.1741], ["Si", 0.75, 0.0, 0.1741], ["Si", 0.5, 0.75, 0.1741], ["Si", 0.75, 0.5, 0.1741], ["Si", 0.125, 0.125, 0.1306], ["Si", 0.375, 0.375, 0.1306], ["Si", 0.125, 0.625, 0.1306], ["Si", 0.375, 0.875, 0.1306], ["Si", 0.625, 0.125, 0.1306], ["Si", 0.875, 0.375, 0.1306], ["Si", 0.625, 0.625, 0.1306], ["Si", 0.875, 0.875, 0.1306], ["Si", 0.0007, 0.9997, 0.09], ["Si", 0.2458, 0.2569, 0.0889], ["Si", 0.9997, 0.5044, 0.0842], ["Si", 0.253, 0.7473, 0.0871], ["Si", 0.5022, 0.0021, 0.0837], ["Si", 0.7469, 0.2511, 0.0855], ["Si", 0.5013, 0.4981, 0.0868], ["Si", 0.7513, 0.7496, 0.0842], ["Si", 0.1305, 0.3808, 0.0416], ["Si", 0.3766, 0.1458, 0.0454], ["Si", 0.1315, 0.884, 0.0472], ["Si", 0.3933, 0.638, 0.0439], ["Si", 0.6263, 0.3808, 0.0403], ["Si", 0.88, 0.1232, 0.0468], ["Si", 0.6323, 0.8781, 0.0378], ["Si", 0.88, 0.6292, 0.0371], ["Si", 0.0114, 0.2351, 0.0031], ["Si", 0.2276, 0.0434, 0.0067], ["Si", 0.0057, 0.7775, 0.9993], ["Si", 0.3014, 0.478, 0.0084], ["Si", 0.4747, 0.2853, 0.9971], ["Si", 0.795, 0.9827, 0.9971], ["Si", 0.5559, 0.7559, 0.98], ["Si", 0.7278, 0.5221, 0.994], ["O", 0.4445, 0.5241, 0.7838], ["O", 0.3622, 0.6342, 0.6183], ["O", 0.35, 0.7269, 0.8075], ["N", 0.6161, 0.3692, 0.7173], ["O", 0.4612, 0.5049, 0.8834], ["N", 0.8254, 0.5056, 0.6566], ["Si", 0.6482, 0.0945, 0.503], ["N", 0.9266, 0.2753, 0.963], ["N", 0.3841, 0.253, 0.8925], ["N", 0.1089, 0.7368, 0.9593], ["Hf", 0.2917, 0.6475, 0.7518], ["O", 0.2438, 0.7679, 0.8844], ["O", 0.3535, 0.0061, 0.6728], ["N", 0.457, 0.4317, 0.47], ["Hf", 0.1071, 0.6057, 0.9105], ["Si", 0.5866, 0.8956, 0.8954], ["Si", 0.1783, 0.441, 0.5702], ["O", 0.8933, 0.1136, 0.8848], ["Si", 0.8711, 0.5922, 0.6969], ["O", 0.4372, 0.2408, 0.5288], ["O", 0.8994, 0.8785, 0.9839], ["O", 0.7545, 0.0503, 0.9527], ["Hf", 0.5538, 0.2664, 0.5897], ["O", 0.0067, 0.9609, 0.4863], ["N", 0.8889, 0.7421, 0.7837], ["Hf", 0.5482, 0.8589, 0.5472], ["O", 0.2633, 0.0335, 0.8659], ["Hf", 0.2668, 0.826, 0.944], ["O", 0.1244, 0.2207, 0.8889], ["O", 0.2694, 0.5864, 0.4669], ["O", 0.5129, 0.6895, 0.5343], ["O", 0.4446, 0.4024, 0.6169], ["Hf", 0.0301, 0.1996, 0.6027], ["O", 0.8682, 0.0102, 0.6585], ["O", 0.9895, 0.5136, 0.9417], ["O", 0.3097, 0.9755, 0.7788], ["O", 0.9984, 0.5272, 0.477], ["O", 0.4774, 0.1478, 0.7379], ["O", 0.5254, 0.1929, 0.9603], ["O", 0.9573, 0.7113, 0.6927], ["O", 0.2162, 0.836, 0.6353], ["Hf", 0.7578, 0.0319, 0.6027], ["Si", 0.981, 0.2277, 0.8725], ["O", 0.0796, 0.5383, 0.5577], ["O", 0.0094, 0.649, 0.859], ["Si", 0.0795, 0.5002, 0.7461], ["O", 0.2673, 0.767, 0.5578], ["O", 0.3073, 0.4679, 0.5412], ["Hf", 0.9321, 0.6092, 0.527], ["Hf", 0.9825, 0.1086, 0.7048], ["O", 0.1182, 0.1336, 0.9913], ["O", 0.9422, 0.4844, 0.7259], ["O", 0.8035, 0.1687, 0.7191], ["O", 0.2836, 0.9955, 0.9613], ["Si", 0.7582, 0.0806, 0.902], ["Si", 0.0122, 0.7059, 0.8125], ["O", 0.6206, 0.828, 0.9397], ["O", 0.1972, 0.5098, 0.7126], ["O", 0.6383, 0.6565, 0.793], ["O", 0.4285, 0.5949, 0.7041], ["Si", 0.4728, 0.0075, 0.6347], ["Si", 0.7515, 0.484, 0.6089], ["Hf", 0.0413, 0.8136, 0.7366], ["Hf", 0.7368, 0.9957, 0.7055], ["Hf", 0.2574, 0.8801, 0.8325], ["Hf", 0.85, 0.8871, 0.5155], ["O", 0.5819, 0.4053, 0.5425], ["O", 0.2461, 0.0172, 0.5276], ["Hf", 0.2945, 0.1526, 0.5611], ["O", 0.2354, 0.3321, 0.4764], ["N", 0.5317, 0.9882, 0.4968], ["N", 0.6389, 0.2342, 0.4764], ["O", 0.5242, 0.7951, 0.8639], ["O", 0.4903, 0.0117, 0.9027], ["Hf", 0.7866, 0.3281, 0.6782], ["O", 0.7746, 0.0344, 0.4877], ["O", 0.6305, 0.5706, 0.6079], ["N", 0.1026, 0.6311, 0.7741], ["O", 0.6219, 0.6227, 0.982], ["N", 0.3867, 0.399, 0.9691], ["Hf", 0.5711, 0.5432, 0.7391], ["Hf", 0.4877, 0.6322, 0.8383], ["Si", 0.1166, 0.2497, 0.7925], ["O", 0.0914, 0.841, 0.8085], ["O", 0.9875, 0.786, 0.5471], ["O", 0.2459, 0.226, 0.8167], ["Si", 0.4949, 0.2795, 0.7172], ["O", 0.9633, 0.2518, 0.661], ["Si", 0.897, 0.3975, 0.9351], ["O", 0.8292, 0.5073, 0.566], ["O", 0.7638, 0.46, 0.9479], ["N", 0.1668, 0.0853, 0.6151], ["O", 0.9147, 0.3571, 0.8837], ["Si", 0.3706, 0.4113, 0.9121], ["O", 0.624, 0.6053, 0.4475], ["O", 0.1527, 0.7673, 0.4732], ["O", 0.7428, 0.6328, 0.7243], ["O", 0.1217, 0.1344, 0.4497], ["O", 0.6872, 0.8591, 0.7451], ["N", 0.4474, 0.8767, 0.6049], ["Si", 0.7464, 0.7374, 0.7669], ["O", 0.1279, 0.1715, 0.7468], ["Si", 0.3098, 0.4585, 0.4862], ["N", 0.7239, 0.8861, 0.5674], ["Si", 0.2123, 0.9778, 0.6499], ["O", 0.1927, 0.4336, 0.6219], ["Hf", 0.3286, 0.4775, 0.6602], ["O", 0.1489, 0.2905, 0.5611], ["N", 0.431, 0.1331, 0.6064], ["Si", 0.2573, 0.1823, 0.8685], ["O", 0.851, 0.3665, 0.4486], ["O", 0.2243, 0.7904, 0.7254], ["N", 0.7151, 0.3227, 0.6202], ["O", 0.6502, 0.1833, 0.8913], ["O", 0.9983, 0.2118, 0.8198], ["Hf", 0.2989, 0.0817, 0.7333], ["Hf", 0.1461, 0.8629, 0.5237], ["O", 0.9244, 0.9619, 0.7361], ["Si", 0.3246, 0.7775, 0.6046], ["N", 0.6173, 0.0214, 0.6554], ["Hf", 0.4855, 0.5515, 0.572], ["O", 0.6552, 0.1312, 0.556], ["O", 0.7127, 0.9555, 0.877], ["O", 0.4141, 0.7426, 0.963], ["O", 0.9118, 0.0963, 0.575], ["N", 0.8068, 0.7296, 0.4874], ["O", 0.3755, 0.8341, 0.4579], ["O", 0.3661, 0.3203, 0.698], ["Si", 0.5322, 0.3272, 0.4997], ["O", 0.2377, 0.4771, 0.9055], ["Si", 0.5101, 0.1609, 0.9101], ["O", 0.1031, 0.3887, 0.778], ["O", 0.1376, 0.9937, 0.6957]]}, "structure_after_r2scan": {"lattice_angstrom": [[10.88, 0.0, 0.0], [0.0, 10.88, 0.0], [0.0, 0.0, 31.249]], "sites_fractional": [["Si", 0.025, 0.0329, 0.4386], ["Si", 0.219, 0.2463, 0.4339], ["Si", 0.9596, 0.4678, 0.4322], ["Si", 0.2999, 0.7182, 0.4472], ["Si", 0.4838, 0.9522, 0.4469], ["Si", 0.7446, 0.2721, 0.4362], ["Si", 0.5249, 0.5124, 0.4301], ["Si", 0.7377, 0.7106, 0.4401], ["Si", 0.1118, 0.3737, 0.3889], ["Si", 0.3762, 0.1168, 0.4023], ["Si", 0.1119, 0.8883, 0.3911], ["Si", 0.3778, 0.6235, 0.3878], ["Si", 0.6232, 0.3727, 0.3862], ["Si", 0.864, 0.1234, 0.3972], ["Si", 0.6287, 0.8659, 0.3985], ["Si", 0.869, 0.6195, 0.3904], ["Si", 0.9902, 0.2422, 0.3482], ["Si", 0.2542, 0.0008, 0.3511], ["Si", 0.9989, 0.7476, 0.3497], ["Si", 0.2453, 0.4975, 0.348], ["Si", 0.4923, 0.2397, 0.3501], ["Si", 0.7467, 0.9949, 0.3515], ["Si", 0.5051, 0.7537, 0.3485], ["Si", 0.7489, 0.4993, 0.3454], ["Si", 0.125, 0.125, 0.3046], ["Si", 0.375, 0.375, 0.3046], ["Si", 0.125, 0.625, 0.3046], ["Si", 0.375, 0.875, 0.3046], ["Si", 0.625, 0.125, 0.3046], ["Si", 0.875, 0.375, 0.3046], ["Si", 0.625, 0.625, 0.3046], ["Si", 0.875, 0.875, 0.3046], ["Si", 0.0, 0.0, 0.2611], ["Si", 0.25, 0.25, 0.2611], ["Si", 0.0, 0.5, 0.2611], ["Si", 0.25, 0.75, 0.2611], ["Si", 0.5, 0.0, 0.2611], ["Si", 0.75, 0.25, 0.2611], ["Si", 0.5, 0.5, 0.2611], ["Si", 0.75, 0.75, 0.2611], ["Si", 0.125, 0.375, 0.2176], ["Si", 0.375, 0.125, 0.2176], ["Si", 0.125, 0.875, 0.2176], ["Si", 0.375, 0.625, 0.2176], ["Si", 0.625, 0.375, 0.2176], ["Si", 0.875, 0.125, 0.2176], ["Si", 0.625, 0.875, 0.2176], ["Si", 0.875, 0.625, 0.2176], ["Si", 0.0, 0.25, 0.1741], ["Si", 0.25, 0.0, 0.1741], ["Si", 0.0, 0.75, 0.1741], ["Si", 0.25, 0.5, 0.1741], ["Si", 0.5, 0.25, 0.1741], ["Si", 0.75, 0.0, 0.1741], ["Si", 0.5, 0.75, 0.1741], ["Si", 0.75, 0.5, 0.1741], ["Si", 0.125, 0.125, 0.1306], ["Si", 0.375, 0.375, 0.1306], ["Si", 0.125, 0.625, 0.1306], ["Si", 0.375, 0.875, 0.1306], ["Si", 0.625, 0.125, 0.1306], ["Si", 0.875, 0.375, 0.1306], ["Si", 0.625, 0.625, 0.1306], ["Si", 0.875, 0.875, 0.1306], ["Si", 0.0001, 0.0007, 0.0899], ["Si", 0.2446, 0.2583, 0.0889], ["Si", 0.9999, 0.5036, 0.0846], ["Si", 0.2512, 0.7483, 0.0877], ["Si", 0.502, 0.0015, 0.0843], ["Si", 0.7489, 0.2492, 0.0859], ["Si", 0.5064, 0.4942, 0.0867], ["Si", 0.7519, 0.7494, 0.0844], ["Si", 0.1253, 0.3785, 0.041], ["Si", 0.3747, 0.1434, 0.0466], ["Si", 0.1311, 0.8838, 0.0472], ["Si", 0.38, 0.6219, 0.0471], ["Si", 0.629, 0.3753, 0.0398], ["Si", 0.8801, 0.1234, 0.0461], ["Si", 0.6342, 0.8806, 0.0387], ["Si", 0.8793, 0.6268, 0.0376], ["Si", 0.0087, 0.2342, 0.0021], ["Si", 0.2261, 0.0455, 0.0067], ["Si", 0.0036, 0.7758, 0.0008], ["Si", 0.2938, 0.472, 0.0073], ["Si", 0.476, 0.2775, 0.9983], ["Si", 0.7962, 0.9816, 0.9975], ["Si", 0.5591, 0.7586, 0.9826], ["Si", 0.7265, 0.5215, 0.9947], ["O", 0.4421, 0.5276, 0.785], ["O", 0.3675, 0.6338, 0.6151], ["O", 0.3512, 0.722, 0.8123], ["N", 0.6138, 0.3643, 0.7214], ["O", 0.4638, 0.4964, 0.8848], ["N", 0.833, 0.4897, 0.6598], ["Si", 0.6561, 0.0966, 0.5064], ["N", 0.925, 0.2748, 0.9615], ["N", 0.3805, 0.2468, 0.8956], ["N", 0.1081, 0.7326, 0.9618], ["Hf", 0.303, 0.6558, 0.7538], ["O", 0.2514, 0.7665, 0.8897], ["O", 0.3486, 0.9812, 0.6699], ["N", 0.4652, 0.4336, 0.4741], ["Hf", 0.1118, 0.6032, 0.9127], ["Si", 0.5872, 0.8923, 0.8957], ["Si", 0.1817, 0.4366, 0.5723], ["O", 0.887, 0.1202, 0.8814], ["Si", 0.8777, 0.5811, 0.6989], ["O", 0.4305, 0.2352, 0.5268], ["O", 0.8977, 0.875, 0.984], ["O", 0.7593, 0.0493, 0.9527], ["Hf", 0.5538, 0.2605, 0.6024], ["O", 0.0116, 0.9615, 0.4848], ["N", 0.8985, 0.7343, 0.7843], ["Hf", 0.5543, 0.8525, 0.5456], ["O", 0.2481, 0.0319, 0.8706], ["Hf", 0.2663, 0.8259, 0.9489], ["O", 0.1177, 0.2257, 0.8906], ["O", 0.2801, 0.594, 0.4767], ["O", 0.5234, 0.6819, 0.5349], ["O", 0.4464, 0.4057, 0.6176], ["Hf", 0.0296, 0.1909, 0.6034], ["O", 0.8637, 0.9969, 0.6612], ["O", 0.9878, 0.5136, 0.9415], ["O", 0.3461, 0.9727, 0.7898], ["O", 0.0026, 0.5342, 0.4759], ["O", 0.4531, 0.1409, 0.7271], ["O", 0.5236, 0.1803, 0.9623], ["O", 0.9622, 0.704, 0.6946], ["O", 0.2114, 0.8242, 0.6299], ["Hf", 0.7583, 0.0234, 0.6046], ["Si", 0.9779, 0.2346, 0.8712], ["O", 0.0871, 0.5346, 0.556], ["O", 0.0196, 0.6456, 0.8602], ["Si", 0.0932, 0.499, 0.746], ["O", 0.2703, 0.7618, 0.5518], ["O", 0.3127, 0.4598, 0.5445], ["Hf", 0.9394, 0.6089, 0.5278], ["Hf", 0.984, 0.1008, 0.7076], ["O", 0.1162, 0.1326, 0.9901], ["O", 0.9527, 0.4835, 0.7299], ["O", 0.8041, 0.1584, 0.7202], ["O", 0.2885, 0.9975, 0.9624], ["Si", 0.757, 0.0815, 0.9021], ["Si", 0.0226, 0.7013, 0.8137], ["O", 0.6176, 0.8272, 0.9408], ["O", 0.2005, 0.5322, 0.7104], ["O", 0.6458, 0.647, 0.7957], ["O", 0.4348, 0.6057, 0.7056], ["Si", 0.4701, 0.9939, 0.6335], ["Si", 0.7666, 0.4725, 0.6108], ["Hf", 0.0419, 0.8127, 0.7374], ["Hf", 0.7323, 0.9872, 0.7063], ["Hf", 0.2625, 0.8792, 0.8369], ["Hf", 0.8569, 0.8899, 0.5178], ["O", 0.5841, 0.3927, 0.5478], ["O", 0.251, 0.0105, 0.5257], ["Hf", 0.297, 0.1469, 0.561], ["O", 0.2367, 0.3416, 0.4754], ["N", 0.543, 0.9892, 0.4965], ["N", 0.6451, 0.2361, 0.4793], ["O", 0.5305, 0.7887, 0.8646], ["O", 0.4869, 0.0055, 0.902], ["Hf", 0.7638, 0.3151, 0.6819], ["O", 0.7839, 0.0386, 0.4905], ["O", 0.646, 0.563, 0.6103], ["N", 0.1164, 0.6265, 0.7762], ["O", 0.6192, 0.6222, 0.984], ["N", 0.3895, 0.3914, 0.9709], ["Hf", 0.5726, 0.533, 0.7405], ["Hf", 0.492, 0.6248, 0.8394], ["Si", 0.1297, 0.2414, 0.7915], ["O", 0.0988, 0.8375, 0.8105], ["O", 0.0027, 0.7844, 0.5427], ["O", 0.2491, 0.2265, 0.821], ["Si", 0.5042, 0.2615, 0.6978], ["O", 0.9738, 0.2322, 0.6626], ["Si", 0.8941, 0.3989, 0.9347], ["O", 0.8402, 0.509, 0.5675], ["O", 0.7613, 0.4624, 0.9479], ["N", 0.1677, 0.0776, 0.6132], ["O", 0.9081, 0.3625, 0.8827], ["Si", 0.3725, 0.4051, 0.9141], ["O", 0.6272, 0.6086, 0.4481], ["O", 0.1686, 0.7856, 0.4578], ["O", 0.7496, 0.6209, 0.7266], ["O", 0.1209, 0.143, 0.4509], ["O", 0.6936, 0.8461, 0.7458], ["N", 0.4465, 0.8691, 0.6006], ["Si", 0.7532, 0.7254, 0.7687], ["O", 0.1385, 0.1385, 0.7513], ["Si", 0.3181, 0.4579, 0.4909], ["N", 0.7274, 0.8798, 0.5677], ["Si", 0.2071, 0.9648, 0.6469], ["O", 0.1945, 0.4361, 0.6233], ["Hf", 0.3311, 0.4858, 0.6623], ["O", 0.1497, 0.2874, 0.563], ["N", 0.4273, 0.1208, 0.606], ["Si", 0.2509, 0.1807, 0.8718], ["O", 0.8545, 0.3689, 0.4495], ["O", 0.2392, 0.8173, 0.7343], ["N", 0.7327, 0.3146, 0.6184], ["O", 0.645, 0.1807, 0.8926], ["O", 0.0038, 0.2262, 0.8185], ["Hf", 0.3071, 0.0356, 0.7357], ["Hf", 0.1575, 0.8598, 0.5162], ["O", 0.9239, 0.9534, 0.7388], ["Si", 0.3238, 0.7715, 0.5997], ["N", 0.6164, 0.0021, 0.654], ["Hf", 0.5018, 0.5457, 0.5754], ["O", 0.6556, 0.1274, 0.5592], ["O", 0.7128, 0.9544, 0.8779], ["O", 0.4126, 0.7472, 0.9718], ["O", 0.9163, 0.0797, 0.576], ["N", 0.81, 0.7352, 0.488], ["O", 0.3976, 0.8288, 0.4608], ["O", 0.3758, 0.3434, 0.6965], ["Si", 0.5347, 0.3229, 0.5043], ["O", 0.2406, 0.4734, 0.9082], ["Si", 0.5058, 0.1541, 0.9116], ["O", 0.131, 0.3709, 0.7672], ["O", 0.1228, 0.9749, 0.6908]]}, "definitions": "The barrier for holes is the channel's valence edge less the insulator's, and that for electrons is the insulator's conduction edge less the channel's. By our own rule, the glass's valence edge passes over one filled level for every 20 anions, which in oxides usually puts it 0.2 to 0.7 eV under the highest, and with nitrogen can put it further. Its conduction edge passes over up to as many empty levels that are spread over fewer than ten atoms.", "run_times": ["r²SCAN and HSE06 on the channel's crystal in our DFT code (8 atoms): 26 s on 16 vCPUs (Intel Xeon).", "melt, quench and vibrations of the glass with PET-MAD, 6 runs (107 atoms): 2,197 to 2,683 s each on 4 vCPUs (AMD EPYC).", "r²SCAN relaxation of the glass in our DFT code, 6 runs (107 atoms): 166 to 1,080 s each on 16 vCPUs (AMD EPYC, Intel Xeon).", "levels of the glass in our DFT code, once with HSE06 and twice with dielectric-dependent PBE0, 6 runs (107 atoms): 377 to 903 s each on 16 vCPUs (AMD EPYC, Intel Xeon).", "melt and quench of the insulator on the channel with PET-MAD, 10 runs (221 atoms): 871 to 4,599 s each on 16 vCPUs (AMD EPYC).", "r²SCAN relaxation of the stack in our DFT code, 10 runs (221 atoms): 162 to 414 s each on 16 vCPUs (AMD EPYC, Intel Xeon)."]}